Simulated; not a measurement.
{"formula": "Pr2ReC2", "space_group": "Pnma", "property": "orbital make-up of the electronic states", "method": {"name": "r²SCAN, with Löwdin's projections of the states", "program": "our DFT code", "known_error": "In our tests on 61 crystals, our DFT code and VASP agreed within 0.05 eV on a centre and 1 point on a share nine times in ten, but another choice of orbitals often changes a share by 10 to 60% of itself, and typically moves a centre by 0.1 eV, or by 0.3 for an early metal's d and 0.7 for a metal's p."}, "notes": ["Our DFT code projects the states on free atoms' orbitals, made orthogonal by Löwdin's method, and our own script averages over energy, so counts and shares are approximate.", "A shell's centre is the mean energy of the middle 80% of its filled states, over all its element's atoms, and its marks are the means around their 10% and 90% points. Its count includes its share of the bonds, so a formally empty shell has one too.", "Energies are from the Fermi level, and states are counted down to −12 eV, or −17 for Pr 5d and C 2p. A shell may have gaps between its marks, so its centre is a mean and needn't be a level. Weight in a distant band can pull a mark far out, and the centre too.", "Densities of states are of both spins, and are converged to about 5%, except beside narrow peaks and in dips. Those at the Fermi level are averaged over about 0.1 eV, so beside a steep edge they take in its tail.", "The rest of the states lies in shells that aren't named, such as most elements' outer s, or in no orbital, as between the atoms. Most metals' empty p shells aren't projected on, so their neighbours' counts and shares take in part of that weight.", "The d shell of Pr is wide enough to take in part of the neighbours' states, so its weight in the filled states and at the Fermi level can be too high.", "These states are calculated without spin–orbit coupling, which would split Re 5d.", "The remaining notes are on the crystal's structure and ground state.", "Pr is calculated as trivalent, with its 4f electrons held in the core, so their moment and levels are left out. Its PAW file is pslibrary's, regenerated with an added f projector that was set by agreement with VASP.", "The ground state's values with spin–orbit coupling are our DFT code's without it, plus the changes that VASP finds in r²SCAN, since our DFT code can't add it with our PAW files that hold 4f electrons in the core."], "structure": {"cell": {"a": 6.725, "b": 5.414, "c": 10.321}, "sites": [["Pr", "4c", 0.0264, 0.25, 0.2122], ["Pr", "4c", 0.1896, 0.25, 0.5498], ["Re", "4c", 0.2317, 0.25, 0.8549], ["C", "4c", 0.3081, 0.25, 0.0318], ["C", "4c", 0.4679, 0.25, 0.742]], "relaxed_in": "r²SCAN", "starting_structure": "a calculated one from the Materials Project"}, "values": {"filled_shells": {"Pr 5d": {"electrons_per_atom": 2.1, "centre_eV": -2.46, "lower_mark_eV": null, "upper_mark_eV": -0.5}, "Re 5d": {"electrons_per_atom": 5.7, "centre_eV": -3.2, "lower_mark_eV": null, "upper_mark_eV": -1.0}, "C 2p": {"electrons_per_atom": 3.2, "centre_eV": -3.26, "lower_mark_eV": -5.1, "upper_mark_eV": -1.6}}, "states_at_the_fermi_level_per_eV_per_atom": 0.39, "mean_states_per_eV_per_atom_in_ranges_from_the_fermi_level": {"−1.5 to 0 eV": 0.4, "−0.3 to 0 eV": 0.35, "0 to 0.3 eV": 0.33, "0 to 1.5 eV": 0.48}, "shares_at_the_fermi_level_percent": {"Pr 5d": 50, "Re 5d": 25, "C 2p": 13, "the rest": 12}, "states_at_the_fermi_level_per_eV_per_atom_of_its_element": {"Pr 5d": 0.48, "Re 5d": 0.48, "C 2p": 0.12}}, "ground_state": {"method": "r²SCAN", "program": "our DFT code", "energy_above_hull_meV_per_atom": 0, "magnetic_order_without_4f_moments": "none"}, "notes_on_the_results": {"notes": ["Part of Pr 5d lies far down, among the s bands, which pull its lower mark down to −7.6 eV, so that isn't given as a value.", "Part of Re 5d lies far down, among the s bands, which pull its lower mark down to −7.2 eV, so that isn't given as a value.", "Within 1.5 eV of the Fermi level the density of states, per eV and atom and averaged over about 0.1 eV, is highest (0.77) at +1.25 eV. Within 1.5 eV of the Fermi level it is lowest (0.28) at the lower end of that range."]}, "run_times": {"this_property": ["Our DFT code, r²SCAN single point with density of states (20 atoms, 168 k-points, 840-point k-mesh for the density of states): 69 s on 16 vCPUs (AMD EPYC)."]}}